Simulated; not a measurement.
{"formula": "BaCu2O2", "space_group": "I4_1/amd", "property": "point defect", "of": {"defect": "interstitial Ba"}, "method": {"name": "HSE06 supercell at one k-point, with the atoms held where r²SCAN left them after a search in PBEsol, and corrected for its size", "program": "VASP 6.6.1, with our DFT code for the band gap and the permittivities, and pydefect 0.10.1 for the correction", "known_error": "This sort of defect wasn't checked systematically, but donors' levels deeper than 0.1 eV were 0.3 eV from measured ones on average, and anion vacancies' 0.5 eV."}, "notes": ["Charges from +2 to 0 were calculated, in a supercell of 50 atoms whose images lie 10.0 Å apart. There, at one mean-value k-point, away from Γ, VASP relaxed six defect structures with PBEsol, and then, with r²SCAN, the best at each charge that the defect held. A relaxation stops, often at its first step in the second functional, once it is predicted to gain under 4 meV more in the first or 8 meV in the second, and that gain is counted. One that runs out of steps may have up to 50 meV left. The size correction (after Kumagai and Oba) uses a static permittivity of 11.0 to 16.5 by axis.", "Only its likeliest places were calculated, so a lower one may have been missed. Only the nearest neighbours are listed, so longer bonds may be left out.", "The remaining notes are on the crystal's structure and ground state.", "r²SCAN puts Cu's and Ag's filled d levels too high, so such a compound's gap is typically 0.8 to 1.5 eV too narrow, and can close."], "caution": "Some of these results are doubtful; see the notes after them.", "structure": {"origin_choice": 2, "cell": {"a": 5.729, "c": 10.033}, "sites": [["Ba", "4a", 0, 0.75, 0.125], ["Cu", "8d", 0, 0, 0.5], ["O", "8e", 0, 0.25, 0.1372]], "relaxed_in": "r²SCAN", "starting_structure": "a measured one from the Crystallography Open Database"}, "values": {"host_band_gap_eV": 2.58, "stable_charges": [2, 1, 0], "further_charges_may_be_stable": true, "transition_levels": [{"charges": "+2/+1", "above_valence_band_eV": 2.49, "below_conduction_band_eV": 0.09, "kind": "shallow donor"}, {"charges": "+1/0", "above_valence_band_eV": 2.56, "below_conduction_band_eV": 0.02, "kind": "shallow donor"}]}, "ground_state": {"method": "r²SCAN", "program": "our DFT code", "energy_above_hull_meV_per_atom": 0, "magnetic_order": "none"}, "notes_on_the_results": {"notes": ["VASP then ran HSE06 on three of the defect's structures and on the perfect cell, with the atoms held. Those are the states that were stable in r²SCAN or might become so, and the hybrid hasn't tested any other charge. The valence-band top is the perfect cell's highest level, moved by r²SCAN's step from its k-point to the true top, and the gap of 2.6 eV is HSE06's by our DFT code.", "As the Fermi level rises through the gap, the defect's charge goes from +2 to +1, then 0. (+2/+1) is shallow: no deeper state of its electron was found, and a hydrogen-like model with a calculated band mass of 0.36 free-electron masses binds it by roughly 0.094 eV. (+1/0) is shallow: no deeper state of its electron was found, and a hydrogen-like model with a calculated band mass of 0.36 free-electron masses binds it by roughly 0.023 eV. No negative state was found to be stable in the gap.", "Counting from the valence-band top, the study from r²SCAN's energies, in the same gap, has (+2/0) at 2.44 eV.", "At a charge of +2, it has 6 O at 2.52 to 2.74 Å and 4 Cu at 2.90 Å, and 4 Cu atoms have moved 1.0 to 1.1 Å away from it.", "No run was made at a negative charge, since the search stops where PBEsol shows no level of the defect's own for more electrons, so such a state isn't ruled out.", "A shallow level's depth isn't the hybrid's own, since the model takes its mass and permittivity from the study in r²SCAN. HSE06 often makes so wide a gap too narrow, by a few tenths of an eV or, in the widest, by over 2 eV, so levels may lie further from one edge or both than is given, and one just inside the true gap may be missed."]}, "run_times": {"this_property": ["Our DFT code, r²SCAN single point (10 atoms, 75 k-points): 9 s on 4 vCPUs (Intel Xeon Platinum 8259CL).", "Our DFT code, HSE06 single point (10 atoms, 75 k-points): 19 s on 16 vCPUs (AMD EPYC).", "Our DFT code, r²SCAN single point with band energies (10 atoms, 5×5×5 k-mesh, bands at 4 k-points): 8 s on 4 vCPUs (AMD EPYC).", "Our DFT code, r²SCAN DFPT Γ-point phonons, permittivity and Born charges with their ground state (10 atoms, 5×5×5 k-mesh, 5×5×5 k-mesh for the density and further k-points of its own for the field's response): 31 s on 16 vCPUs (AMD EPYC).", "pydefect, finite-size charge corrections, 8 runs: 2 to 3 s each on 4 vCPUs (AMD EPYC), summing to 20 s.", "Its runs, timed or not, include those on the perfect crystal, and the semilocal search for the defect's structures."]}}